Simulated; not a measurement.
{"formula": "Nb3V2Ru", "space_group": "Cmmm", "property": "magnetic ground state among collinear orders", "method": {"name": "r²SCAN", "program": "dft", "known_error": "On metals of V to Ni other than oxides and halides in our tests, it told rightly whether a magnet has a net moment or is an antiferromagnet in 82 of 96, made strong magnets' net moments 14% too large on average, and gave moments to 13 of 22 that have no magnetic order. Its competing phases and elements may have used any of our builds. Put on one zero, their energies agreed within 0.13 meV per atom in nine of ten, but about one magnetic run in fifty ended in another state."}, "notes": ["The moments are spins alone, and a site's is that within a sphere whose radius is about 0.4 of its atom's shortest bond.", "Plain r²SCAN's moments in the antiferromagnetic metals that we tested were about right where the measured ones are large, but 1 to 2 μB too high where those are about 2 μB or less. Plain r²SCAN also gives moments, small or large, to many metals that have no magnetic order."], "caution": "Some of these results are doubtful; see the notes after them.", "structure": {"cell": {"a": 4.46, "b": 13.391, "c": 3.152}, "sites": [["Nb", "2a", 0, 0, 0], ["Nb", "4i", 0, 0.3331, 0], ["V", "4j", 0, 0.167, 0.5], ["Ru", "2c", 0.5, 0, 0.5]], "relaxed_in": "r²SCAN", "starting_structure": "a calculated one from the Alexandria database"}, "values": {"magnetic_order": "antiferromagnetic", "kind_of_order_is_decided_in_this_method": true, "net_moment_μB_per_formula_unit": 0.0, "site_moments_μB": {"V": [0.61, -0.61]}, "list_of_orders": [{"order": "spins opposed in all of the V–V pairs at 3.14 Å, all at 3.16 Å, all at 4.41 Å and none at 4.45 Å", "energy_meV_per_magnetic_atom": -4.2}, {"order": "the ground state's order (spins opposed in all of the V–V pairs at 3.14 Å, none at 3.16 Å, none at 4.41 Å and all at 4.45 Å)", "energy_meV_per_magnetic_atom": -3.6}, {"order": "no moments", "energy_meV_per_magnetic_atom": 0}]}, "ground_state": {"method": "r²SCAN", "program": "dft", "energy_above_hull_meV_per_atom": 58}, "notes_on_the_results": {"notes": ["By their coarse meshes of k-points, the list's energies can be several meV off.", "Spins are opposed in half of the V–V pairs at 3.15 Å and in 4/7 at 4.46 Å. The spins form alternating (001) layers, 3.2 Å apart. Only some starts reach its moments, and DFT often gives such a metal moments that the real one lacks, so this one's may not be real.", "This is the lowest state found from 15 collinear starts. The list's distances and energies, per V, are from rougher runs with fewer k-points, on the structure relaxed from parallel spins. With the two compared states relaxed and with the full k-points, this state lies 6.0 meV per V below the state without moments. The order that is lowest in the list has no final run to set against this one, so the pattern of the opposed spins is in doubt."]}}